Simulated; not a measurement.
{"formula": "LaCr4Al8", "space_group": "I4/mmm", "property": "surface energy and work function", "of": {"face": "(1 0 1)", "terminations": ["half a plane of Al, with Al at 0.37 Å and Cr2Al2 at 1.04 Å beneath it as cut", "half a plane of Al, with LaCr2Al2 at 1.23 Å beneath it as cut"]}, "method": {"name": "r²SCAN on a slab", "program": "dft", "known_error": "In our r²SCAN tests on four faces of Fe and Ni, work functions were 0.25 to 1.0 eV too low, and Fe's mean surface energy matched measurement; other magnets' are untested."}, "notes": ["The slab was started in the crystal's magnetic order, and no other was tried at the face.", "The surface stress is rough: in our test on one face of a metal, it went from 0.8 to 1.9 N/m with the mesh and the thickness.", "The moments are sizes, for each element's outermost atoms, however deep those lie. Each is within a sphere whose radius is about 0.4 of its atom's shortest bond, so a change in that bond at the face changes the value by that alone.", "The cut leaves half of one plane on each side, and a face that ends in a whole plane can have very different values.", "The cut breaks 20.7 Al–Al (2.83 to 3.24 Å), 16.6 Cr–Al (2.64 to 2.80 Å), 10.4 La–Al (3.22 to 3.35 Å), 4.1 Cr–Cr (2.62 Å) and 4.1 La–Cr (3.49 Å) bonds per nm², for the two new faces together.", "The slab's two sides differ, so its energy and stress are their means, and any pair of numbers is in the order of the terminations.", "The slab is bare and stoichiometric. A learned potential (PET-OMat) chose its cut and starting positions, from which r²SCAN relaxed it, with its middle held. A reconstruction may have been missed, and no other thickness was tried.", "The remaining notes are on the crystal's structure and ground state.", "r²SCAN puts the magnetic metals Cr, Fe and Co too low in energy beside many of their compounds, so one that has been made can seem unstable, most of all where that element is among its competing phases.", "r²SCAN can give a metal moments that are too large, or that the real one lacks, and can choose the wrong order."], "structure": {"cell": {"a": 9.152, "c": 5.23}, "sites": [["La", "2a", 0, 0, 0], ["Cr", "8f", 0.25, 0.25, 0.25], ["Al", "8i", 0.3519, 0, 0], ["Al", "8j", 0.2709, 0.5, 0]], "relaxed_in": "r²SCAN", "starting_structure": "a calculated one from the Materials Project", "slab": {"atoms": 78, "thickness_A": 13.6, "surface_cell": {"a": 9.15, "b": 10.54, "gamma": 90.0}}}, "values": {"mean_surface_energy_J_per_m2": 1.52, "work_function_eV": [4.38, 3.72], "mean_tensile_surface_stress_averaged_over_directions_N_per_m": 0.4, "outer_atoms_move_out_from_slab_middle_A": [{"Al": -0.16}, {"Al": -0.12}], "moment_within_spheres_of_topmost_atoms_μB": [{"Cr": 3.29}, {"Cr": 3.51}], "their_moment_within_spheres_in_the_crystal_μB": [{"Cr": 3.02}, {"Cr": 3.02}]}, "ground_state": {"method": "r²SCAN", "program": "dft", "energy_above_hull_meV_per_atom": 9, "magnetic_order": "antiferromagnetic"}, "notes_on_the_results": {"notes": ["Another cut of this face gives 1.53 J/m², as the mean of its two sides."]}, "run_times": {"this_property": ["The learned potential PET-OMat, first guess at the structure, which DFT may not use (26 atoms): 9 s on 4 vCPUs (Intel Xeon).", "The learned potential PET-OMat, screening and relaxations of candidate slabs, 4 runs: from 39 s (at most 96 atoms, 1 face) to 2.5 min (at most 200 atoms, 6 faces) on 16 vCPUs (Intel Xeon), summing to 5.5 min.", "r²SCAN relaxation in a fixed cell, 6 runs (spin-polarised, cell with vacuum): from 87 s (52 atoms, 21 k-points, 7 steps) to 13 min (78 atoms, 16 k-points, 5 steps) on 16 vCPUs (Intel Xeon), summing to 22 min.", "r²SCAN single point, 7 runs (spin-polarised): from 76 s (52 atoms, 55 k-points, cell with vacuum) to 7.7 min (78 atoms, 36 k-points, cell with vacuum) on 16 vCPUs, summing to 21 min.", "r²SCAN single point (26 atoms, 528 k-points, spin-polarised): 5 s on one H100 GPU.", "r²SCAN single point (26 atoms, 605 k-points, spin-polarised): 8.0 min on 4 vCPUs (Intel Xeon 6975P-C).", "Together these used 14 vCPU-hours and 5 s of an H100.", "These runs were for 6 cuts of its faces together."]}}